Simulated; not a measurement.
{"subject": "a clean grain boundary", "material": "Ru (hcp)", "boundary": "(22-45)[1-100] symmetric tilt boundary", "method": "Plane-wave PAW DFT in our DFT code, at 0 K, without vibrations or spin–orbit coupling. The cell is a periodic bicrystal of 92 atoms, with two equivalent boundaries about 12 Å apart. r²SCAN relaxed its atoms (to 0.01 eV/Å, from a shaken start in place of the program's test for saddles) and its third vector, with the other two held at r²SCAN's bulk lattice. The boundary's energy is the bicrystal's excess over the perfect crystal, on the same k-points in the plane. The work of separation is the energy to part one boundary into two faces in the same repeat, so it has no plastic work and no larger reconstruction. The faces are as the cut leaves them, and may keep part of the boundary. r²SCAN relaxed the faces on a coarser mesh, and their energy is on the bicrystal's. The values in PBEsol and RPBE are single points on r²SCAN's structures, scaled evenly to each method's own bulk volume. The bicrystal's mesh has 64 k-points, a Gaussian smearing of 0.15 eV is extrapolated to none, and the smooth cutoff's middle is 450 eV in r²SCAN, 450 eV in PBEsol and 450 eV in RPBE. The search for lower electronic states was on for these energies.", "search": "Potentials only proposed the structures. 807 trials, many with annealing, varied the grains' slide and the boundary's number of atoms, in repeats of up to 2 coincidence cells. Most ran on the learned potential NEP89, and the learned potential PET-MAD ranked the best. The first two searches, which were independent, ended on the same energy. r²SCAN relaxed 4 candidates, and this is the lowest that ended soundly, or the simplest within 0.003 J/m² plus 0.7% of it. The cut is the weakest that the potential found among 95 flat and wavy ones, with the two weakest compared in r²SCAN.", "lab_check": "This sort missed its lab check, of clean boundaries in metals. The median of three of our higher-energy boundaries stood for a polycrystal. The energies were measured hot, and ours are at 0 K. Works of separation are unchecked.", "our_tests": "These are of samples from all our crystals. Of 62 boundaries searched again, about three times as long and from other seeds, 4 fell by 3 to 5% in energy and no other by over 1%. In 30, grains 1.7 times as thick changed the energy by 1.3% on average (at most 6.5%), and the excess volume by 0.03 Å (10% of its mean). Relaxing 13 again, with no symmetry and the program's own tolerances and test for saddles, left 12 within 0.5%, while one grain of the other transformed. On six, VASP's r²SCAN was within 3% of our DFT code's in the work of separation, and in the energy within 4%, or 0.003 J/m² for a twin of 0.02.", "geometry": {"relation": "The upper grain is the lower one turned by 180° about the boundary's normal.", "disorientation_deg": 77, "lower_grain's_directions": {"x": "[1-100]", "y": "[5 5 -10 -12]"}, "r²SCAN_lattice_constants_A": [2.704, 2.704, 4.262], "in_series": ["symmetric tilt about [1-100], at 103° (the tilt angle, which is 0° on (0001))"]}, "boundary_energy_J_m2": {"r²SCAN": 1.995, "PBEsol": 2.12, "RPBE": 1.822}, "work_of_separation_J_m2": {"r²SCAN": 4.97, "PBEsol": 5.32, "RPBE": 4.13}, "agreement": "The methods agree on the sign of the boundary's energy, and span 15% of r²SCAN's value. The methods agree on the sign of the work of separation, and span 24% of r²SCAN's value.", "r²SCAN_form": {"about": "A bond joins atoms within 3.24 Å. An atom is disturbed if its nearest shells, of twelve or more atoms, lie, as a root mean square, over a tenth of the shortest bond from their places in either grain. A hole's radius is the distance from its middle to the nearest nucleus. Counts are for one boundary.", "excess_volume_A3_per_A2": 0.3, "repeat_in_coincidence_cells": 1, "repeat's_area_A2": 51.0, "the_boundary's_plane_is": "a mirror", "disturbed_atoms_per_nm2": 27.5, "net_bonds_missing_per_nm2": 11.8, "bonds_cut_in_separation_per_nm2": 49.1, "shortest_distances_A": {"bicrystal": {"Ru–Ru": 2.29}, "bulk": {"Ru–Ru": 2.64}}, "roomiest_hole's_radius_A": {"bicrystal": 2.26, "bulk": 1.89}}, "r²SCAN_sites": {"about": "The 12 most disturbed of the boundary's unlike sites, and then the bulk's.", "columns": ["element", "height_over_the_boundary_A", "in_each_repeat", "bonds", "shortest_bond_A", "mean_bond_A", "voronoi_volume_A3", "bader_charge_e"], "rows": [["Ru", 0.0, 1, 13, 2.66, 2.9, 16.9, 0.0], ["Ru", 0.0, 1, 11, 2.53, 2.63, 13.5, -0.01], ["Ru", 0.0, 1, 12, 2.66, 2.75, 14.9, -0.01], ["Ru", 0.0, 1, 12, 2.62, 2.71, 14.2, -0.01], ["Ru", 1.14, 2, 10, 2.29, 2.6, 13.5, 0.01], ["Ru", 1.35, 2, 11, 2.65, 2.74, 15.3, 0.0], ["Ru", 1.27, 2, 11, 2.54, 2.68, 14.2, 0.01], ["Ru", 1.23, 2, 11, 2.47, 2.64, 13.6, 0.02], ["Ru", 1.89, 2, 11, 2.53, 2.67, 14.3, -0.03], ["Ru", 2.9, 2, 12, 2.46, 2.7, 13.8, -0.01], ["Ru", 2.47, 2, 12, 2.58, 2.73, 14.3, 0.0], ["Ru", 2.35, 2, 12, 2.59, 2.69, 13.8, 0.0], ["Ru", "bulk", null, 12, 2.64, 2.67, 13.5, 0.0]]}, "r²SCAN_other_forms": [{"repeat_in_coincidence_cells": 1, "boundary_energy_J_m2": 2.021, "excess_volume_A3_per_A2": 0.26}, {"repeat_in_coincidence_cells": 1, "boundary_energy_J_m2": 2.057, "excess_volume_A3_per_A2": 0.3}], "r²SCAN_structure": {"about": "The relaxed bicrystal, in Cartesian Å. One boundary lies at z = 12.48, and the other at about 0.", "cell": [[4.684, 0.0, 0.0], [-2.342, 10.88, 0.0], [0.0, 0.0, 24.96]], "atoms": ["Ru 1.62 1.69 0.00", "Ru -1.56 10.09 0.00", "Ru -0.80 7.53 0.00", "Ru 3.03 5.01 0.00", "Ru 3.95 2.54 1.14", "Ru 3.13 0.01 1.23", "Ru 1.55 8.36 1.27", "Ru 0.75 5.83 1.35", "Ru 1.61 3.38 1.89", "Ru 0.78 0.82 2.24", "Ru -0.78 9.16 2.35", "Ru 3.10 6.67 2.47", "Ru -0.76 4.27 2.90", "Ru 3.10 1.67 3.32", "Ru 1.56 10.00 3.50", "Ru 0.77 7.48 3.66", "Ru 1.58 5.04 3.96", "Ru 0.78 2.53 4.29", "Ru -0.79 10.85 4.55", "Ru -1.56 8.32 4.73", "Ru -0.78 5.85 5.03", "Ru 3.12 3.38 5.34", "Ru 3.91 0.86 5.61", "Ru 0.77 9.18 5.83", "Ru 1.56 6.68 6.09", "Ru 0.78 4.20 6.39", "Ru 1.57 1.70 6.65", "Ru -1.57 10.02 6.87", "Ru -0.78 7.50 7.14", "Ru 3.12 5.02 7.45", "Ru 3.90 2.56 7.75", "Ru 3.13 0.03 7.93", "Ru 1.56 8.35 8.19", "Ru 0.76 5.84 8.52", "Ru 1.57 3.40 8.82", "Ru 0.78 0.88 8.98", "Ru -0.76 9.21 9.16", "Ru 3.10 6.61 9.58", "Ru -0.76 4.21 10.01", "Ru 3.12 1.72 10.13", "Ru 1.57 10.06 10.24", "Ru 0.73 7.50 10.59", "Ru 1.59 5.05 11.13", "Ru 0.79 2.52 11.21", "Ru -0.79 10.87 11.25", "Ru -1.61 8.34 11.34", "Ru 0.72 9.18 12.48", "Ru 3.90 0.79 12.48", "Ru 3.14 3.35 12.48", "Ru -0.68 5.87 12.48", "Ru -1.61 8.34 13.62", "Ru -0.79 10.87 13.71", "Ru 0.79 2.52 13.75", "Ru 1.59 5.05 13.83", "Ru 0.73 7.50 14.37", "Ru 1.57 10.06 14.72", "Ru 3.12 1.72 14.83", "Ru -0.76 4.21 14.95", "Ru 3.10 6.61 15.38", "Ru -0.76 9.21 15.80", "Ru 0.78 0.88 15.98", "Ru 1.57 3.40 16.14", "Ru 0.76 5.84 16.44", "Ru 1.56 8.35 16.77", "Ru 3.13 0.03 17.03", "Ru 3.90 2.56 17.21", "Ru 3.12 5.02 17.51", "Ru -0.78 7.50 17.82", "Ru -1.57 10.02 18.09", "Ru 1.57 1.70 18.31", "Ru 0.78 4.20 18.57", "Ru 1.56 6.68 18.87", "Ru 0.77 9.18 19.13", "Ru 3.91 0.86 19.35", "Ru 3.12 3.38 19.62", "Ru -0.78 5.85 19.93", "Ru -1.56 8.32 20.23", "Ru -0.79 10.85 20.41", "Ru 0.78 2.53 20.67", "Ru 1.58 5.04 21.00", "Ru 0.77 7.48 21.30", "Ru 1.56 10.00 21.46", "Ru 3.10 1.67 21.64", "Ru -0.76 4.27 22.06", "Ru 3.10 6.67 22.49", "Ru -0.78 9.16 22.61", "Ru 0.78 0.82 22.72", "Ru 1.61 3.38 23.07", "Ru 0.75 5.83 23.61", "Ru 1.55 8.36 23.69", "Ru 3.13 0.01 23.73", "Ru 3.95 2.54 23.82"]}, "notes_on_the_results": {"doubts": ["In r²SCAN the cleaved cell is spin-polarised."]}, "run_times": ["search for the boundary's low forms, on the learned potential NEP89 (in LAMMPS) and the learned potential PET-MAD, 2 runs: 367 to 670 s each on 16 vCPUs (AMD EPYC, Intel Xeon).", "r²SCAN relaxation of the bulk, in our DFT code (2 atoms): 21 s on 16 vCPUs (AMD EPYC).", "r²SCAN relaxation of one form of the boundary, with single points of it and of the perfect crystal, in our DFT code, 3 runs (88 to 92 atoms): 482 to 583 s each on 16 vCPUs (AMD EPYC).", "r²SCAN relaxation of one form of the boundary, with single points of it and of the perfect crystal, in our DFT code (182 atoms): 1,409 s on 32 vCPUs (Intel Xeon).", "r²SCAN single points of the bicrystal and the perfect crystal, in our DFT code, 3 runs (88 to 92 atoms): 1,455 to 1,721 s each on 16 vCPUs (AMD EPYC).", "search for the weakest cut, on the learned potential PET-MAD (92 atoms): 123 s on 16 vCPUs (AMD EPYC).", "r²SCAN relaxation and single point of the cleaved cell, in our DFT code, 2 runs (92 atoms): 3,362 to 5,256 s each on 32 vCPUs (AMD EPYC, Intel Xeon).", "PBEsol relaxation of the bulk, in our DFT code (2 atoms): 17 s on 16 vCPUs (AMD EPYC).", "PBEsol single points of the bicrystal and the perfect crystal, in our DFT code (92 atoms): 1,111 s on 16 vCPUs (Intel Xeon).", "PBEsol single point of the cleaved cell, in our DFT code (92 atoms): 570 s on 32 vCPUs (AMD EPYC).", "RPBE relaxation of the bulk, in our DFT code (2 atoms): 17 s on 16 vCPUs (AMD EPYC).", "RPBE single points of the bicrystal and the perfect crystal, in our DFT code (92 atoms): 709 s on 16 vCPUs (Intel Xeon).", "RPBE single point of the cleaved cell, in our DFT code (92 atoms): 542 s on 32 vCPUs (AMD EPYC)."]}